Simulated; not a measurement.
{"formula": "NbCrPd6", "space_group": "P4/mmm", "property": "altermagnetism and spin splitting", "method": {"name": "r²SCAN", "program": "dft", "known_error": "Its classing of a given order agreed with a second analysis for all 137 antiferromagnets in our tests, so it is as sure as the calculated order and structure."}, "notes": ["In the calculated order, spins are opposed in all of the Cr–Cr pairs at 3.93 Å and in none at 5.55 Å. The real crystal's pattern can be another.", "The remaining notes are on the crystal's structure and ground state.", "r²SCAN can give a metal moments that are too large, or that the real one lacks, and can choose the wrong order."], "values": {"is_altermagnet": false, "largest_spin_moment_within_a_sphere_μB": 3.57}, "structure": {"cell": {"a": 3.925, "c": 7.833}, "sites": [["Nb", "1a", 0, 0, 0], ["Cr", "1b", 0, 0, 0.5], ["Pd", "1c", 0.5, 0.5, 0], ["Pd", "1d", 0.5, 0.5, 0.5], ["Pd", "4i", 0, 0.5, 0.2452]], "relaxed_in": "r²SCAN", "starting_structure": "a calculated one from the Alexandria database"}, "ground_state": {"method": "r²SCAN", "program": "dft", "energy_above_hull_meV_per_atom": 0, "magnetic_order": "antiferromagnetic"}, "notes_on_the_results": {"notes": ["It isn't an altermagnet, since a translation takes one spin's atoms to the other's, which makes the two spins' bands the same at every k-point. None of the orders that were searched is one."]}}